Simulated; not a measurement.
{"formula": "La4Ni2In5", "space_group": "P2/m", "property": "electric field gradients and quadrupole couplings", "method": {"name": "r²SCAN", "program": "our DFT code", "known_error": "In our tests on 74 crystals, 83 quadrupole couplings of various elements lay typically 10% from the measured ones, and within 25% four times in five, though small ones can be far off."}, "notes": ["The gradients are for atoms at rest. Vzz is the tensor's principal value of largest size. A coupling is the size of eQVzz/h, for the isotope's tabulated quadrupole moment Q (Stone, IAEA, INDC(NDS)-0833, 2021). A site's number counts its element's sites in the structure's order.", "Spin–orbit coupling is left out, which can move the gradients at and beside In. In our tests it moved some heavy elements' by next to nothing, and Bi's in Bi₂Se₃ by over half.", "The gradient at Ni is less sure than the known error says. In our repeats of gradients over 0.3 × 10²¹ V/m² that passed our other checks, our DFT code's and VASP's sizes differed by over a quarter at 17 of 48 sites of Ni and 12 of 44 of Ir, against 4% of all others."], "caution": "Some of these results are doubtful; see the notes after them.", "values": {"sites": {"La1": {"Vzz_1e21_V_per_m2": 3.42, "asymmetry": 0.55, "isotope": "139La", "quadrupole_coupling_size_MHz": 17.0, "highest_NQR_line_MHz": 3.54}, "La2": {"Vzz_1e21_V_per_m2": 4.47, "asymmetry": 0.29, "isotope": "139La", "quadrupole_coupling_size_MHz": 22.3, "highest_NQR_line_MHz": 4.74}, "Ni": {"Vzz_1e21_V_per_m2": 6.72, "asymmetry": 0.37, "isotope": "61Ni", "quadrupole_coupling_size_MHz": 26.3, "highest_NQR_line_MHz": 13.4}, "In1": {"Vzz_1e21_V_per_m2": -15.7, "asymmetry": 0.68, "Vzz_axis": "at 60° to its shortest bond (to In)", "isotope": "115In", "quadrupole_coupling_size_MHz": 294, "highest_NQR_line_MHz": 47.1}, "In2": {"Vzz_1e21_V_per_m2": -11.4, "asymmetry": 0.4, "Vzz_axis": "at 20° to its shortest bond (to Ni)", "isotope": "115In", "quadrupole_coupling_size_MHz": 212, "highest_NQR_line_MHz": 34.9}, "In3": {"Vzz_1e21_V_per_m2": -8.89, "asymmetry": 0.51, "Vzz_axis": "along c", "isotope": "115In", "quadrupole_coupling_size_MHz": 166, "highest_NQR_line_MHz": 27.1}}}, "structure": {"cell": {"a": 7.865, "b": 3.745, "c": 9.914, "beta": 95.02}, "sites": [["La", "2m", 0.2743, 0, 0.5533], ["La", "2m", 0.3356, 0, 0.1491], ["Ni", "2n", 0.4292, 0.5, 0.3709], ["In", "1b", 0, 0.5, 0], ["In", "2n", 0.0504, 0.5, 0.3118], ["In", "2n", 0.3084, 0.5, 0.8442]], "relaxed_in": "r²SCAN", "starting_structure": "a calculated one from the Alexandria database"}, "ground_state": {"method": "r²SCAN", "program": "our DFT code", "energy_above_hull_meV_per_atom": 110, "magnetic_order": "none"}, "notes_on_the_results": {"notes": ["By Löwdin's projections, In1's p orbital along the axis of Vzz holds 0.81 electrons, and the two across it 0.62 each on average; In2's p orbital along the axis of Vzz holds 0.81 electrons, and the two across it 0.65 each on average; In3's p orbital along the axis of Vzz holds 0.79 electrons, and the two across it 0.66 each on average. These counts move charge from anions to cations, so they compare only between sites with like neighbours, and to about 0.03 electron. In our tests an imbalance of under 0.2 electron followed the gradient poorly.", "At La1, La2 and Ni, a coarser mesh of k-points may change the gradient by up to a quarter, or by 0.04 × 10²¹ V/m² where it is small."]}, "run_times": {"this_property": ["Our DFT code, r²SCAN single point with electric field gradients, 2 runs (11 atoms): 28 s (320 k-points) and 63 s (660 k-points) on 16 vCPUs (Intel Xeon).", "Our DFT code, r²SCAN single point (11 atoms, 320 k-points): 18 s on 16 vCPUs (AMD EPYC).", "Together these used 29 vCPU-minutes."]}}